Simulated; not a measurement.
{"material": "A free film of polar orthorhombic (Pca2₁) ZrO2 with (001) faces, 6 layers of cations thick, at its crystal's own lattice, with 2 × (O replaced by NH) on each face of the cell", "series": ["A free film of polar orthorhombic (Pca2₁) ZrO2 with (001) faces, 6 layers of cations thick, at its crystal's own lattice, with both faces ended alike. What changes is the ending.", "A free film of a compound in the phase polar orthorhombic (Pca2₁) with (001) faces, 6 layers of cations thick, at its crystal's own lattice, with 2 × (O replaced by NH) on each face of the cell. What changes is the compound.", "A free film of ZrO2 with faces that come from the fluorite cube's {100}, 6 layers of cations thick, at its crystal's own lattice, with 2 × (O replaced by NH) on each face of the cell. What changes is the phase and its face.", "A free film of polar orthorhombic (Pca2₁) ZrO2 with (001) faces, 6 layers of cations thick, at its crystal's own lattice, with n × (O replaced by NH) on each face of the cell. What changes is the number n."], "method": "Plane-wave PAW DFT in VASP 6.6.1, with static nuclei and a 600 eV cutoff, on a neutral periodic film of Zr12O20N4H4 with 14 Å of vacuum and a dipole correction. It was cut from the crystal's r²SCAN+rVV10 structure (indexed on a cell of 5.273, 5.062 and 5.085 Å at 90.0°, 90.0° and 90.0°), with a face of 5.062 × 5.273 Å at 90.0°. Energies are on a 2×2 k-mesh that is shifted off Γ. Levels are on a 2×2 one with Γ, which can miss a band's edge, and so are HSE06's energies, as differences from r²SCAN+rVV10's. One-shot HSE06 is HSE06's energy and levels on r²SCAN+rVV10's orbitals, without self-consistency. There is no vibrational energy, substrate or electrode. The learned potential PET-MAD, with an electrostatic term of ours, relaxed 1146 arrangements of a face on 1 cut of the crystal, with the inside held, and then 58 whole films. It also relaxed 2 starts made from the forms that like films take at another thickness or strain, in a smaller cell or in a like compound. This film comes from such a start. With steps from PET-MAD, r²SCAN+rVV10 relaxed 7 structures, and this is the lowest. The others ended +0.02, +0.34, +0.34, +0.41, +0.44 and +0.44 eV from it. One that only DFT keeps may have little or no barrier against leaving its phase. No larger cell was searched, and no other phase unless this film or a like one fell into it. Every atom was free, with no symmetry. The other functionals' values are single points on that structure and on its crystal's. By our own marks, a film keeps its phase if at most a twentieth of its middle layers' bonds break, as few are new, and as vectors they lie within 0.35 Å of the crystal's on average. A bond that moves by over 1.2 Å counts as broken.", "known_errors": ["We have no measured energy for this sort of ending.", "The crystals' ionisation energies in HSE06, one-shot or self-consistent, against 9 from photoemission on oxides and GaN: 7% off on average (our mark is 10%), and 3 are too large in size; the changes between them are 71% off (mark 50%), and 24 of 27 go the right way. This missed our marks.", "A search with twice the effort, from another seed, found a lower form, by over 0.02 J/m², in 3 of 34 films with an ending or moved ions that keep their phase. The largest gain was 0.09 J/m², or 8% of their mean surface energy.", "The records give the forms so found, but a film with no such start may have missed as much.", "With hydrogen on the faces, the levels depend on which of several nearly tied arrangements is lowest. In 33 of our first 94 watered films with several forms, those within 0.1 eV of each other differed by over 0.5 eV in the vacuum's step, and by up to 1.9 eV, or 30% of an ionisation energy.", "In PBEsol, Quantum ESPRESSO's energies for each area differ from VASP's by 1.1% on average, in 82 of our bare films.", "On average over the 319 of our bare ZrO2 films that had both, one-shot HSE06 differs from self-consistent HSE06 by 0.2% in the energy for each area, +0.05 eV (+0.6%) in the ionisation energy and +0.12 eV (+2.4%) in the gap."], "doubts": ["Some of these results are doubtful; see the notes after them."], "thickness_at_the_crystal's_density_nm": 1.53, "r²SCAN+rVV10_phase": "Of the 42 bonds that its middle has as cut, it has broken 6, and it has made 3 new. As vectors they lie 0.57 Å from the crystal's. The coordination there is 6.6. So it has left its phase, as it was cut. Of the compound's crystals that we calculated, each turned and strained to fit, the nearest to its middle is monoclinic (P2₁/c), with the atoms a root-mean-square 0.07 Å off, and the next is non-polar orthorhombic (Pbcn), at 0.36 Å.", "energies": {"about": "The film's energy over that of its crystal and the gases, for the area of its two faces, so it's their mean. The cell takes up 4 NH3 and gives off 4 H2O, as free molecules at 0 K.", "excess_energy_J_per_m2": {"r²SCAN+rVV10": 3.019, "r²SCAN": 2.773, "PBEsol": 2.538, "LDA": 2.829, "one-shot HSE06": 2.501, "HSE06": 2.503, "spread_as_percent_of_the_main_value": 17}, "the_compound's_usual_phase": "monoclinic (P2₁/c)", "the_film's_energy_over_that_phase's_crystal_and_the_gases_meV_per_cation": {"r²SCAN+rVV10": 873.0, "r²SCAN": 819.9, "PBEsol": 757.0, "LDA": 825.6, "one-shot HSE06": 756.8, "HSE06": 757.6}, "its_own_crystal's_part_of_that_meV_per_cation": {"r²SCAN+rVV10": 34.8, "r²SCAN": 50.0, "PBEsol": 52.3, "LDA": 40.1, "one-shot HSE06": 62.4, "HSE06": 62.7}, "coverage": "7.49 × (O replaced by NH) per nm²", "energy_of_the_change_from_the_bare_film_eV": {"for": "each (O replaced by NH)", "r²SCAN+rVV10": 1.08, "r²SCAN": 1.122, "PBEsol": 0.97, "LDA": 0.943, "one-shot HSE06": 1.02, "HSE06": 1.022, "methods_agree_on_the_sign": "yes"}}, "r²SCAN+rVV10_stress": {"about": "The film's stress beyond its crystal's, as the mean of its two faces. It's positive where a face would shrink, and x is along the cell's first axis.", "excess_stress_N_per_m": {"xx": -2.28, "yy": 1.47, "xy": 4.13}}, "r²SCAN+rVV10_polarisation": {"the_crystal's_bound_charge_by_formal_charges": "0.91 e on each face of the cell (55 μC/cm²), positive on the bottom"}, "levels_eV": {"the_top's_vacuum_over_the_bottom's": {"r²SCAN+rVV10": 0.0, "r²SCAN": 0.0, "PBEsol": 0.0, "LDA": 0.0, "HSE06": 0.0}, "about_the_edges": "Against the vacuum beside each face. The film's own edges are its last filled and first empty levels, wherever in the film they lie.", "the_film's_own_edges": {"r²SCAN+rVV10": {"top": {"ionisation_energy": 5.12, "electron_affinity": 1.52}, "bottom": {"ionisation_energy": 5.12, "electron_affinity": 1.52}, "gap": 3.6}, "one-shot HSE06": {"top": {"ionisation_energy": 5.69, "electron_affinity": 1.16}, "bottom": {"ionisation_energy": 5.7, "electron_affinity": 1.16}, "gap": 4.54}, "HSE06": {"top": {"ionisation_energy": 5.61, "electron_affinity": 1.18}, "bottom": {"ionisation_energy": 5.61, "electron_affinity": 1.18}, "gap": 4.43}}}, "r²SCAN+rVV10_structure": {"about": "Coordinations are Hoppe's effective ones, with their weighted bond lengths. An anion's charge is Bader's, with its hydrogens'. A face's anions are those down to 1.2 Å under its outer layer of cations.", "space_group_within_0.05_A": "P-1", "its_cut_leaves_two_like_faces": false, "the_crystal": {"coordination": 6.8, "bond_A": 2.148, "bader_charge_e": 2.68, "anions": ["4 O on 3 cations at 2.12 Å, -1.33 e", "4 O on 4 cations at 2.19 Å, -1.35 e"]}, "layers_of_cations_from_the_top": {"coordination": [4.7, 6.7, 6.6, 6.6, 6.7, 4.7], "bond_A": [2.079, 2.15, 2.139, 2.139, 2.15, 2.079], "bader_charge_e": [2.53, 2.64, 2.67, 2.67, 2.64, 2.53]}, "spacings_between_them_A": [2.525, 2.639, 2.637, 2.641, 2.527], "their_changes_from_the_crystal's_percent": [-0.7, 3.8, 3.7, 3.9, -0.6], "each_face's_anions_and_any_foreign_ones_inside": {"top": ["1 N on 4 cations at 2.18 Å, -1.70 e", "1 NH2 on 2 cations at 2.35 Å, -0.67 e", "1 O on 2 cations at 2.04 Å, -1.33 e", "1 O on 3 cations at 2.08 Å, -1.30 e"], "bottom": ["1 N on 4 cations at 2.18 Å, -1.70 e", "1 NH2 on 2 cations at 2.35 Å, -0.67 e", "1 O on 2 cations at 2.04 Å, -1.33 e", "1 O on 3 cations at 2.08 Å, -1.30 e"]}, "cell_A": [[5.062, 0.0, 0.0], [0.0, 5.273, 0.0], [0.0, 0.0, 31.6]], "fractional_positions": {"H": "0.6554 0.8189 0.7780; 0.8771 0.6272 0.7582; 0.1226 0.3721 0.2416; 0.3447 0.1803 0.2220", "N": "0.7231 0.7444 0.7503; 0.6108 0.2455 0.6747; 0.3882 0.7539 0.3253; 0.2763 0.2551 0.2497", "O": "0.1342 0.3055 0.7332; 0.2243 0.7966 0.6896; 0.7024 0.7389 0.6623; 0.0827 0.1798 0.6433; 0.1698 0.6718 0.6083; 0.5335 0.2408 0.5875; 0.6295 0.7564 0.5793; 0.9898 0.3251 0.5588; 0.0907 0.8279 0.5250; 0.4511 0.2574 0.5041; 0.5480 0.7419 0.4959; 0.9084 0.1715 0.4750; 0.0091 0.6745 0.4412; 0.3696 0.2430 0.4207; 0.4655 0.7584 0.4125; 0.8294 0.3273 0.3917; 0.9162 0.8193 0.3566; 0.2968 0.2603 0.3377; 0.7751 0.2032 0.3104; 0.8648 0.6944 0.2667", "Zr": "0.4399 0.5163 0.7103; 0.9221 0.0421 0.7000; 0.4129 0.9563 0.6309; 0.8351 0.4554 0.6196; 0.3208 0.5428 0.5483; 0.7567 0.0427 0.5352; 0.2423 0.9566 0.4648; 0.6783 0.4565 0.4518; 0.1639 0.5439 0.3803; 0.5862 0.0431 0.3691; 0.0770 0.9575 0.2999; 0.5595 0.4833 0.2896"}}, "notes_on_the_results": {"doubts": ["This film has left the phase that it was cut from, so its values are those of the lowest form that was found, and its energy for each area isn't that phase's surface energy. ", "The bare film leaves this phase, so the energy of the change from it includes that, and is only rough. "]}, "run_times": ["a crystal's r²SCAN+rVV10 relaxation in VASP, with steps from PET-MAD, 10 runs (12 to 24 atoms): 274 to 1,537 s each on 16 vCPUs (AMD EPYC, Intel Xeon).", "a search of the faces with the learned potential PET-MAD, 5 runs (36 to 40 atoms): 276 to 636 s each on 16 vCPUs (AMD EPYC, Intel Xeon).", "a film's r²SCAN+rVV10 relaxation in VASP, with steps from PET-MAD, 21 runs (36 to 40 atoms): 654 to 2,523 s each on 16 vCPUs (AMD EPYC, Intel Xeon).", "relaxations with the learned potential PET-MAD, 3 runs (36 to 40 atoms): 28 to 82 s each on 8 vCPUs (AMD EPYC, Intel Xeon).", "a film's single points in VASP, in r²SCAN+rVV10, r²SCAN, PBEsol and the LDA, with Bader's charges by critic2, 2 runs (36 to 40 atoms): 558 to 760 s each on 16 vCPUs (AMD EPYC).", "a film's one-shot HSE06 single point in VASP, after one in r²SCAN+rVV10, 2 runs (36 to 40 atoms): 393 to 586 s each on 16 vCPUs (AMD EPYC, Intel Xeon).", "a film's HSE06 single point in VASP, after one in r²SCAN+rVV10, 2 runs (36 to 40 atoms): 1,813 to 2,350 s each on 32 vCPUs (AMD EPYC).", "a crystal's single points in VASP, in r²SCAN+rVV10, r²SCAN, PBEsol and the LDA, with Bader's charges by critic2 (12 atoms): 222 s on 8 vCPUs (AMD EPYC).", "a crystal's one-shot HSE06 single point in VASP, after one in r²SCAN+rVV10, 3 runs (12 atoms): 152 to 197 s each on 8 vCPUs (AMD EPYC).", "a crystal's HSE06 single point in VASP, after one in r²SCAN+rVV10 (12 atoms): 718 s on 16 vCPUs (AMD EPYC).", "a crystal's single points in VASP, in r²SCAN+rVV10, r²SCAN, PBEsol and the LDA, with Bader's charges by critic2, 2 runs (12 atoms): 179 to 240 s each on 16 vCPUs (AMD EPYC).", "a crystal's HSE06 single point in VASP, after one in r²SCAN+rVV10, 2 runs (12 atoms): 1,148 to 1,197 s each on 32 vCPUs (AMD EPYC).", "a crystal's r²SCAN+rVV10 relaxation in VASP, with steps from PET-MAD, 2 runs (12 atoms): 330 to 446 s each on 8 vCPUs (Intel Xeon).", "a molecule's r²SCAN+rVV10 relaxation in VASP, and its single points in the other functionals, 2 runs (3 to 4 atoms): 344 to 457 s each on 16 vCPUs (AMD EPYC, Intel Xeon)."]}